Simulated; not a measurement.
{"formula": "Co9FeO20", "space_group": "P-1", "property": "band gap and magnetic moments under pressure", "method": {"name": "r²SCAN+U+rVV10 (U = 2.3 eV on Co and 2.5 eV on Fe), from cells of slightly less and more volume with the shape and atoms relaxed, at 0 K", "program": "dft", "known_error": "In our tests of r²SCAN on nine mostly stiff crystals without moments, the gap's dE/d ln V was on average 1.0 eV from the measured one and its dE/dP 7 meV per GPa, though a soft crystal's error per GPa can be many times that, and those tests say nothing of a magnet's slopes."}, "notes": ["Its molecules, chains or layers are only weakly bound to one another, so the modulus, and any slope per GPa, is rough.", "The remaining notes are on the crystal's structure and ground state.", "In our tests on oxides, the gap in r²SCAN with a U missed measured ones by 0.5 eV on average, and was about as often too wide as too narrow.", "r²SCAN+U+rVV10 can choose the wrong magnetic order, or give one to a crystal that really has none."], "caution": "Some of these results are doubtful; see the notes after them.", "values": {"gap_slope_with_pressure_meV_per_GPa": 3.5, "gap_slope_with_log_volume_eV": -0.17, "least_direct_gap_slope_with_log_volume_eV": null, "log_moment_slope_with_log_volume": 0.3, "hydrostatic_bulk_modulus_GPa": 47.3}, "structure": {"cell": {"a": 4.893, "b": 7.398, "c": 8.904, "alpha": 78.99, "beta": 84.6, "gamma": 71.42}, "sites": [["Co", "1a", 0, 0, 0], ["Co", "2i", 0.1018, 0.299, 0.4977], ["Co", "2i", 0.2, 0.6, 1], ["Co", "2i", 0.2972, 0.9016, 0.5013], ["Co", "2i", 0.4, 0.2, 0], ["Fe", "1h", 0.5, 0.5, 0.5], ["O", "2i", 0.0307, 0.0773, 0.6057], ["O", "2i", 0.0739, 0.2234, 0.894], ["O", "2i", 0.1264, 0.3767, 0.1058], ["O", "2i", 0.1662, 0.5222, 0.392], ["O", "2i", 0.2117, 0.6857, 0.6103], ["O", "2i", 0.2739, 0.8233, 0.8942], ["O", "2i", 0.3262, 0.9766, 0.106], ["O", "2i", 0.3777, 0.1198, 0.3931], ["O", "2i", 0.4266, 0.2764, 0.6059], ["O", "2i", 0.4738, 0.4234, 0.8939]], "relaxed_in": "r²SCAN+U+rVV10 (U = 2.3 eV on Co and 2.5 eV on Fe)", "starting_structure": "a calculated one from the Materials Project"}, "ground_state": {"method": "r²SCAN+U+rVV10", "program": "dft", "energy_above_hull_meV_per_atom": 220, "band_gap_eV": 0.65, "magnetic_order": "antiferromagnetic"}, "notes_on_the_results": {"notes": ["With 2% less and more volume (steps of 0.02 in ln V), and the shape and atoms relaxed, in the same magnetic order, the pressure changes by +1.07 and −0.82 GPa, which is a bulk modulus of 47.3 GPa. Each 1% of volume changes a by 0.05%, b by 0.07% and c by 0.84%, and the angles too.", "The r²SCAN+U+rVV10 gap changes by +3 meV when squeezed and by −4 meV when stretched, so dE/d ln V is −0.17 eV and dE/dP is 3.5 meV per GPa.", "The least direct gap is given no slope, since the cell folds the bands of a smaller one.", "The integral of the spin density's size, which is 0.52 μB per atom, changes by −0.61% when squeezed and by +0.57% when stretched, so d ln m/d ln V is 0.30.", "A slope of under 1 eV in the volume is within the method's error, so even its sign is unsure."]}, "run_times": {"this_property": ["r²SCAN+U+rVV10 relaxation in a fixed cell, 9 runs (60 atoms, 72 k-points, spin-polarised): from 68 s (1 step) to 8.6 min (6 steps) on 16 vCPUs, summing to 49 min.", "r²SCAN+U+rVV10 single point with band energies, 3 runs (60 atoms, 72 k-points, spin-polarised): from 1.7 min (bands at 60 k-points) to 6.1 min (bands at 61 k-points) on 16 vCPUs, summing to 11 min.", "Together these used 16 vCPU-hours."]}}